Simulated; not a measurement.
{"formula": "Sr6MnN5", "space_group": "P6_3/mcm", "property": "refractive index and optical absorption", "method": {"name": "r²SCAN by independent particles, moved to HSE06's gap, without excitons, local fields, phonons or spin–orbit coupling", "program": "dft", "known_error": "We have no test on magnets, and in our tests on 54 other crystals with direct gaps over 1.2 eV, it missed the refractive index measured below the gap by 3% on average."}, "notes": ["In a magnet one shift for all transitions is crude, and those within an ion's own shell, which colour many such crystals, are missing.", "The onsets share the error of HSE06's gap. In our tests on 44 magnetic insulators of 3d metals, HSE06 missed the measured gap, mostly an edge of absorption, by 0.7 eV on average, and was usually too wide.", "The remaining notes are on the crystal's structure and ground state.", "r²SCAN can choose the wrong magnetic order, or give one to a crystal that really has none."], "caution": "Some of these results are doubtful; see the notes after them.", "structure": {"cell": {"a": 6.593, "c": 13.14}, "sites": [["Sr", "12k", 0.3943, 0, 0.1202], ["Mn", "2a", 0, 0, 0.25], ["N", "4d", "1/3", "2/3", 0], ["N", "6g", 0.7293, 0, 0.25]], "relaxed_in": "r²SCAN", "starting_structure": "a guess, made by putting other elements into another crystal's structure, and relaxing or resizing it with learned potentials"}, "values": {"refractive_index_at_long_wavelengths": 2.39, "electronic_permittivity": 5.71, "refractive_index_at_589_nm": 2.85, "refractive_index_at_589_nm_by_polarisation": {"across c": 2.67, "along c": 3.19}, "birefringence_at_long_wavelengths": 0.091, "birefringence_at_589_nm": 0.541, "abbe_number": null, "onset_of_direct_absorption_at_1_per_μm_eV": 1.94, "onset_above_band_gap_eV": 0.08, "onset_of_direct_absorption_at_10_per_μm_eV": 2.31, "direct_absorption_at_589_nm_per_μm": 6.5, "efficiency_of_an_ideal_solar_cell_0.5_μm_thick_by_direct_absorption_percent": 23.1}, "ground_state": {"method": "r²SCAN", "program": "dft", "energy_above_hull_meV_per_atom": 11, "magnetic_order": "antiferromagnetic"}, "notes_on_the_results": {"notes": ["Every transition is moved up by 0.73 eV, which makes the least direct gap 1.88 eV, as in HSE06. The band gap in HSE06 is 1.86 eV, and without phonons nothing is absorbed between the two.", "The transition across r²SCAN's least direct gap is forbidden or nearly so: its Kane energy 2|p|²/m is under 0.01 eV. The first transition at that point whose mean Kane energy is 1 eV or more lies 0.43 eV higher.", "Some polarisation reaches 1 per μm at 1.91 eV, and at 2.00 eV all of them do, a spread of 0.09 eV. By axis, it is first reached at 1.97 eV across c and 1.91 eV along c.", "Up to 9 eV, the mean ε₂, smoothed, has 5 peaks, of which the lowest in energy and the most prominent are 5.4 at 2.5 eV, 5.3 at 3.6 eV, 5.4 at 4.5 eV and 7.0 at 5.7 eV.", "Light of 589 nm lies above the direct gap, so the index there is the real part of a complex one, which we haven't tested and which can change fast with the wavelength. The mean index doesn't rise from 656 nm to 486, where it is 2.77 and 1.56, so it has no Abbe number.", "Sunlight (AM1.5G) offers 18.0 mA/cm² above the band gap of 1.86 eV, of which a film 500 nm thick on a mirror, with no reflection at its front, absorbs 16.1. With only the radiative loss of a perfect absorber with that gap, a film's efficiency would be 23.1%.", "The order of its spins splits polarisations that the given structure makes alike, so the spread of the onsets is unsure, and the birefringence may owe something to that order.", "The remaining notes are on the crystal's structure and ground state.", "Without a U, the gap in r²SCAN of a compound with moments on an open d shell can be several times too narrow."]}, "run_times": {"this_property": ["HSE06 single point with band energies (48 atoms, 8 k-points, bands at 5 k-points, spin-polarised): 2.0 min on 32 vCPUs (AMD EPYC).", "r²SCAN single point with independent-particle optics, 2 runs (48 atoms, 54 k-points, spin-polarised): 2.1 min (1 k-point for the optics, 207 empty bands) and 97 min (328 empty bands) on 16 vCPUs (AMD EPYC).", "Together these used 27 vCPU-hours."]}}